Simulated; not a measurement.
{"formula": "SrCd2", "space_group": "Imma", "property": "electric field gradients and quadrupole couplings", "method": {"name": "r²SCAN", "program": "dft", "known_error": "In our tests on 74 crystals, 83 quadrupole couplings of various elements lay typically 10% from the measured ones, and within 25% four times in five, though small ones can be far off."}, "notes": ["The gradients are for atoms at rest. Vzz is the tensor's principal value of largest size. A coupling is the size of eQVzz/h, for the isotope's tabulated quadrupole moment Q (Stone, IAEA, INDC(NDS)-0833, 2021)."], "caution": "Some of these results are doubtful; see the notes after them.", "structure": {"cell": {"a": 5.084, "b": 8.113, "c": 8.447}, "sites": [["Sr", "4e", 0, 0.25, 0.0482], ["Cd", "8h", 0, 0.0585, 0.6643]], "relaxed_in": "r²SCAN", "starting_structure": "a measured one from the Crystallography Open Database"}, "values": {"sites": {"Sr": {"Vzz_1e21_V_per_m2": 1.47, "asymmetry": 0.2, "Vzz_axis": "along c", "isotope": "87Sr", "quadrupole_coupling_size_MHz": 10.8, "highest_NQR_line_MHz": 1.8}, "Cd": {"Vzz_1e21_V_per_m2": 5.5, "asymmetry": 0.65}}}, "ground_state": {"method": "r²SCAN", "program": "dft", "energy_above_hull_meV_per_atom": 0, "magnetic_order": "none"}, "notes_on_the_results": {"notes": ["At Cd, a coarser mesh of k-points may change the gradient by up to a quarter, or by 0.04 × 10²¹ V/m² where it is small."]}, "run_times": {"this_property": ["r²SCAN single point with electric field gradients, 2 runs (6 atoms): 9 s (1,215 k-points) and 16 s (2,560 k-points) on 16 vCPUs (AMD EPYC)."]}}